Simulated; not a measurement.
{"formula": "HfO2", "space_group": "Pbca", "property": "electric field gradients and quadrupole couplings", "method": {"name": "r²SCAN", "program": "dft", "known_error": "In our tests on 74 crystals, 83 quadrupole couplings of various elements lay typically 10% from the measured ones, and within 25% four times in five, though small ones can be far off."}, "notes": ["The gradients are for atoms at rest. Vzz is the tensor's principal value of largest size. A coupling is the size of eQVzz/h, for the isotope's tabulated quadrupole moment Q (Stone, IAEA, INDC(NDS)-0833, 2021). A site's number counts its element's sites in the structure's order.", "Spin–orbit coupling is left out, which can move the gradients at and beside Hf. In our tests it moved some heavy elements' by next to nothing, and Bi's in Bi₂Se₃ by over half.", "The remaining notes are on the crystal's structure and ground state.", "The measured crystal that matches it was made under high pressure, and may be only metastable at normal pressure.", "A real form can lie above another if it is made at high pressure or temperature. DFT can also misrank two forms, as r²SCAN puts rutile above anatase, and hcp Co above bcc.", "The gap in r²SCAN is typically 20 to 30% too narrow, by our tests."], "structure": {"cell": {"a": 5.063, "b": 10.012, "c": 5.23}, "sites": [["Hf", "8c", 0.2453, 0.1155, 0.0351], ["O", "8c", 0.0023, 0.0229, 0.7385], ["O", "8c", 0.1275, 0.7102, 0.3742]], "relaxed_in": "r²SCAN", "starting_structure": "a measured one from the Crystallography Open Database"}, "values": {"sites": {"Hf": {"Vzz_1e21_V_per_m2": 11.9, "asymmetry": 0.18, "isotope": "177Hf", "quadrupole_coupling_size_MHz": 970, "highest_NQR_line_MHz": 207}, "O1": {"Vzz_1e21_V_per_m2": -1.53, "asymmetry": 0.75, "Vzz_axis": "at 61° to its shortest bond (to Hf)", "isotope": "17O", "quadrupole_coupling_size_MHz": 0.947, "highest_NQR_line_MHz": 0.261}, "O2": {"Vzz_1e21_V_per_m2": -2.9, "asymmetry": 0.51, "Vzz_axis": "at 76° to its shortest bond (to Hf)", "isotope": "17O", "quadrupole_coupling_size_MHz": 1.8, "highest_NQR_line_MHz": 0.515}}}, "ground_state": {"method": "r²SCAN", "program": "dft", "energy_above_hull_meV_per_atom": 15, "magnetic_order": "none"}, "notes_on_the_results": {"notes": ["By Löwdin's projections, O1's p orbital along the axis of Vzz holds 1.68 electrons, and the two across it 1.67 each on average; O2's p orbital along the axis of Vzz holds 1.72 electrons, and the two across it 1.65 each on average. These counts move charge from anions to cations, so they compare only between sites with like neighbours, and to about 0.03 electron. So small an imbalance says little about the gradient.", "The remaining notes are on the crystal's structure and ground state.", "The crystal lies 15 meV per atom above another structure of this formula, a measured one (COD 1528988) in space group P2_1/c."]}, "run_times": {"this_property": ["r²SCAN single point with electric field gradients (24 atoms, 144 k-points): 36 s on 4 vCPUs (Intel Xeon).", "r²SCAN single point (24 atoms, 144 k-points): 54 s on 4 vCPUs (Intel Xeon).", "Together these used 6.0 vCPU-minutes."]}}